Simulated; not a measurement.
{"formula": "NbRuPd2", "space_group": "P4/mmm", "property": "orbital make-up of the electronic states", "method": {"name": "r²SCAN, with Löwdin's projections of the states", "program": "our DFT code", "known_error": "In our tests on 61 crystals, our DFT code and VASP agreed within 0.05 eV on a centre and 1 point on a share nine times in ten, but another choice of orbitals often changes a share by 10 to 60% of itself, and typically moves a centre by 0.1 eV, or by 0.3 for an early metal's d and 0.7 for a metal's p."}, "notes": ["Our DFT code projects the states on free atoms' orbitals, made orthogonal by Löwdin's method, and our own script averages over energy, so counts and shares are approximate.", "A shell's centre is the mean energy of the middle 80% of its filled states, over all its element's atoms, and its marks are the means around their 10% and 90% points. Its count includes its share of the bonds, so a formally empty shell has one too.", "Energies are from the Fermi level, and states are counted down to −12 eV, or −17 for Nb 4d. A shell may have gaps between its marks, so its centre is a mean and needn't be a level. Weight in a distant band can pull a mark far out, and the centre too.", "Densities of states are of both spins, and are converged to about 5%, except beside narrow peaks and in dips. Those at the Fermi level are averaged over about 0.1 eV, so beside a steep edge they take in its tail.", "The rest of the states lies in shells that aren't named, such as most elements' outer s, or in no orbital, as between the atoms. Most metals' empty p shells aren't projected on, so their neighbours' counts and shares take in part of that weight."], "structure": {"cell": {"a": 3.832, "c": 4.069}, "sites": [["Nb", "1a", 0, 0, 0], ["Ru", "1c", 0.5, 0.5, 0], ["Pd", "2e", 0, 0.5, 0.5]], "relaxed_in": "r²SCAN", "starting_structure": "a calculated one from the Alexandria database"}, "values": {"filled_shells": {"Nb 4d": {"electrons_per_atom": 4.0, "centre_eV": -3.09, "lower_mark_eV": -5.4, "upper_mark_eV": -0.8}, "Ru 4d": {"electrons_per_atom": 7.3, "centre_eV": -2.34, "lower_mark_eV": -5.0, "upper_mark_eV": -0.5}, "Pd 4d": {"electrons_per_atom": 9.1, "centre_eV": -3.64, "lower_mark_eV": -5.3, "upper_mark_eV": -1.4}}, "states_at_the_fermi_level_per_eV_per_atom": 0.83, "mean_states_per_eV_per_atom_in_ranges_from_the_fermi_level": {"−1.5 to 0 eV": 0.94, "−0.3 to 0 eV": 0.79, "0 to 0.3 eV": 0.53, "0 to 1.5 eV": 0.72}, "shares_at_the_fermi_level_percent": {"Ru 4d": 42, "Pd 4d": 39, "Nb 4d": 13, "the rest": 6}, "states_at_the_fermi_level_per_eV_per_atom_of_its_element": {"Nb 4d": 0.43, "Ru 4d": 1.4, "Pd 4d": 0.64}}, "ground_state": {"method": "r²SCAN", "program": "our DFT code", "energy_above_hull_meV_per_atom": 63, "magnetic_order": "none"}, "notes_on_the_results": {"notes": ["Within 1.5 eV of the Fermi level the density of states, per eV and atom and averaged over about 0.1 eV, is highest (1.27) at +1.40 eV. Within 1.5 eV of the Fermi level it is lowest (0.19) at +0.45 eV."]}, "run_times": {"this_property": ["Our DFT code, r²SCAN single point with density of states (4 atoms, 9×9×9 k-mesh, 4,624-point k-mesh for the density of states): 17 s on 4 vCPUs (AMD EPYC)."]}}